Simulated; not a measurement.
{"formula": "Cr2RuN", "space_group": "R3m", "property": "magnetic moments under pressure", "method": {"name": "r²SCAN, from cells of slightly less and more volume with the shape and atoms relaxed, at 0 K", "program": "dft", "known_error": "In our tests of r²SCAN on three strongly magnetic metals, the net moment's fall with pressure was within 12% of the measured one in two of them, but three times too small in YFe₂, and in 29 crystals whose d ln m/d ln V was 1 or more, another meta-GGA found no magnetic order in half, and typically differed by a factor of two in the rest."}, "notes": ["r²SCAN can give V, Cr or Mn moments that are too large, or that the real metal lacks, and may then make it far too soft. In one test, on ten metals in which a third or more of the atoms were of those elements and had at least 1 μB, three bulk moduli were 24 to 43% below the measured ones, and the rest within 18%.", "The remaining notes are on the crystal's structure and ground state.", "A non-collinear magnetic order, of which none was calculated, may be lower.", "r²SCAN can give a metal moments that are too large, or that the real one lacks, and can choose the wrong order.", "r²SCAN puts the magnetic metals Cr, Fe and Co too low in energy beside many of their compounds, so this crystal's energy above the hull may be too high."], "caution": "The crystal's structure or ground state is in some doubt; see the notes after the results.", "structure": {"cell": {"a": 2.757, "c": 19.9}, "sites": [["Cr", "3a", 0, 0, 0], ["Cr", "3a", 0, 0, 0.2114], ["Ru", "3a", 0, 0, 0.4408], ["N", "3a", 0, 0, 0.6042]], "relaxed_in": "r²SCAN", "starting_structure": "a calculated one from the Alexandria database"}, "values": {"log_moment_slope_with_log_volume": 2.14, "hydrostatic_bulk_modulus_GPa": 213}, "ground_state": {"method": "r²SCAN", "program": "dft", "energy_above_hull_meV_per_atom": 138, "magnetic_order": "antiferromagnetic"}, "notes_on_the_results": {"notes": ["With 2% less and more volume (steps of 0.02 in ln V), and the shape and atoms relaxed, in the same magnetic order, the pressure changes by +4.48 and −4.04 GPa, which is a bulk modulus of 213 GPa. Each 1% of volume changes a by 0.36% and c by 0.27%.", "The integral of the spin density's size, which is 1.22 μB per atom, changes by −4.36% when squeezed and by +4.19% when stretched, so d ln m/d ln V is 2.14.", "The remaining notes are on the crystal's structure and ground state.", "In its magnetic order, a distortion strains the crystal by up to 1.3% and shifts atoms by up to 0.06 Å, which is averaged out in the structure that is given."]}, "run_times": {"this_property": ["r²SCAN relaxation in a fixed cell, 7 runs (8 atoms, 1,056 k-points, spin-polarised): from 18 s (1 step) to 47 s (5 steps) on 16 vCPUs, summing to 4.4 min."]}}